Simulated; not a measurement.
{"material": "amorphous Al₆₈Ti₂₀Si₁₂ oxide", "family": "silicate glasses and oxynitrides", "design": {"base": "Al", "second": "Ti", "second_percent": 20, "third": "Si", "third_percent": 12, "fourth": null, "fourth_percent": 0, "nitrogen": 0}, "nominal_atomic_percent": {"Al": 25.56, "O": 62.41, "Si": 4.51, "Ti": 7.52}, "method": "One cell of this glass, which learned potentials quenched from the melt and DFT then relaxed. One cell's values scatter about the glass's. Springs kept the hot anions from pairing. So fast a quench leaves more disorder than a real glass has, and the composition may really crystallise or unmix. VASP then calculated the cells in r²SCAN+rVV10 at one k-point, without spin. A cell counts as relaxed if no force is over 0.15 eV/Å. A learned potential proposes how the ions follow a strain or a field, and directions in which it slides are pinned. That can leave one cell's modulus a fifth too high. The moduli are Voigt's averages, an upper bound. Neighbours are counted within 1.32 times the cation's usual distance to its three nearest anions, and their means are over the cations. The mean bond length averages each kind of bond's median. The formation energy is from the elements' crystals and molecules, whose runs had their own cutoff and k-meshes, with no correction. The electrons' responses are plain r²SCAN's. The spectrum is of independent electrons on a finer mesh, with the empty bands raised by HSE06's shift. Tauc's line is fitted where α is 30,000 to 200,000 per cm, and no gap is given where it ends well below the cells' lowest transitions. The index is at 633 nm, from ε∞ in a finite field, with that spectrum's dispersion.", "check_against_measurements": {"summary": "Against measurements on dense films and bulk glasses of oxides and oxynitrides, this method's mean error, and its root-mean-square error in a change, were: density 1% low and 5% (45 cases); Young's modulus 18% low and 21% (29 cases); index 1% high and 3% (34 cases); dielectric constant κ 3% low and 37% (76 cases); Tauc gap 13% low and 23% (31 cases, and 1 with no value). Over amorphous materials of all sorts, they were 1% high and 2% for 50 bond lengths, and 1% high and 13% for 53 coordination numbers. No formation energy or thermal conductivity was compared.", "properties": {"density": {"bar": "met", "least_change_taken_as_resolved": "12%"}, "Young's modulus": {"bar": "missed, with an error in a change of 21% (23% among films), against a bar of 11% and 64% for predicting no change", "least_change_taken_as_resolved": "26%"}, "refractive index": {"bar": "missed, with an error in a change of 4.1% among films, against a bar of 3.5% and 19% for predicting no change", "least_change_taken_as_resolved": "7%"}, "dielectric constant κ": {"bar": "missed, with an error in a change of 37% (45% among films), against a bar of 15% and 90% for predicting no change", "least_change_taken_as_resolved": "45%"}, "Tauc gap": {"bar": "missed, with an error in a change of 23%, against a bar of 9% and 39% for predicting no change", "least_change_taken_as_resolved": "26%"}, "mean bond length": {"bar": "missed, with an error in a change of 2.7% among films, against a bar of 2% and 22% for predicting no change", "least_change_taken_as_resolved": "4%"}, "mean coordination number": {"bar": "missed, with an error in a change of 13% (15% among films), against a bar of 10% and 69% for predicting no change", "least_change_taken_as_resolved": "17%"}}}, "atoms_in_the_cell": {"Al": 26, "O": 63, "Si": 4, "Ti": 8}, "density_g_per_cm3": 3.326, "youngs_modulus_gpa": 140.726, "mean_coordination": 4.737, "mean_bond_length_angstrom": 1.831, "formation_energy_ev_per_atom": -3.197, "bulk_modulus_gpa": 116.238, "shear_modulus_gpa": 54.2, "failures": [], "structure_from_the_learned_potential": {"cubic_cell_side_angstrom": 10.333, "positions_angstrom": {"Al": [[9.792, 8.216, 1.21], [3.385, 8.708, 8.106], [7.841, 6.578, 3.312], [2.391, 3.192, 7.625], [3.392, 6.209, 0.075], [7.73, 1.307, 4.248], [1.761, 1.033, 9.146], [4.819, 1.069, 8.81], [2.981, 7.121, 5.453], [8.385, 8.773, 5.229], [1.869, 2.095, 2.233], [0.108, 10.162, 3.674], [3.603, 9.278, 0.331], [2.744, 4.963, 2.959], [5.121, 4.949, 4.432], [1.053, 5.881, 7.031], [1.771, 7.466, 2.204], [6.526, 9.174, 7.664], [8.782, 3.57, 0.203], [2.418, 0.585, 5.75], [5.606, 7.912, 4.887], [0.683, 9.054, 7.473], [5.367, 6.406, 7.308], [0.3, 6.508, 9.536], [4.515, 2.317, 4.105], [10.329, 6.056, 4.436]], "O": [[8.443, 9.932, 3.798], [3.198, 6.32, 1.793], [6.728, 8.791, 5.927], [5.83, 2.276, 7.964], [9.078, 7.408, 9.795], [10.256, 4.676, 5.677], [5.322, 9.85, 2.679], [2.292, 9.469, 6.768], [1.362, 3.024, 9.114], [4.682, 0.367, 0.168], [5.738, 6.284, 5.593], [3.94, 8.42, 4.612], [2.899, 8.964, 1.934], [2.039, 3.691, 1.385], [4.912, 9.794, 7.967], [1.268, 6.031, 3.201], [1.11, 7.49, 8.169], [1.841, 2.201, 6.256], [6.326, 8.566, 0.489], [2.544, 9.752, 9.328], [3.853, 7.305, 7.054], [8.864, 7.176, 4.684], [0.336, 8.568, 2.824], [3.263, 1.774, 8.354], [7.417, 3.982, 6.378], [2.418, 4.815, 7.121], [1.481, 3.076, 3.762], [7.846, 3.544, 1.64], [1.908, 5.508, 9.721], [0.893, 7.382, 0.674], [6.161, 1.877, 3.501], [3.547, 1.434, 2.595], [9.618, 2.534, 7.162], [5.702, 2.617, 0.336], [0.38, 0.325, 8.221], [7.921, 3.912, 9.026], [4.342, 4.808, 10.082], [5.483, 4.744, 7.841], [7.654, 0.98, 5.952], [6.495, 7.439, 8.253], [10.195, 1.013, 5.1], [9.562, 9.806, 0.634], [9.542, 9.205, 6.472], [4.202, 3.863, 3.241], [7.26, 0.566, 1.53], [6.505, 7.752, 3.442], [5.054, 3.442, 5.551], [9.135, 5.275, 3.183], [3.534, 5.792, 4.459], [6.752, 5.646, 0.237], [1.227, 6.951, 5.611], [8.251, 7.576, 1.834], [1.492, 1.131, 0.584], [9.442, 2.005, 0.056], [7.768, 10.203, 8.302], [4.006, 0.879, 5.037], [8.644, 2.839, 4.065], [3.858, 7.753, 9.718], [0.157, 1.187, 2.483], [10.01, 5.494, 8.087], [10.137, 4.693, 0.256], [6.774, 5.006, 3.575], [1.86, 10.187, 4.189]], "Si": [[8.071, 4.038, 3.123], [10.185, 0.892, 0.882], [1.308, 4.121, 10.324], [5.981, 3.465, 6.897]], "Ti": [[5.916, 4.169, 9.766], [8.903, 4.122, 7.431], [3.593, 9.938, 3.43], [0.33, 2.782, 5.128], [5.659, 1.324, 1.621], [8.945, 0.684, 7.194], [6.962, 9.138, 2.069], [7.306, 7.23, 10.043]]}}, "structure_relaxed_by_dft": {"cubic_cell_side_angstrom": 10.326, "positions_angstrom": {"Al": [[9.778, 8.199, 1.206], [3.448, 8.761, 8.108], [7.828, 6.563, 3.309], [2.407, 3.184, 7.666], [3.402, 6.156, 0.055], [7.713, 1.304, 4.247], [1.782, 1.022, 9.164], [4.893, 1.198, 8.983], [2.982, 7.132, 5.459], [8.39, 8.759, 5.235], [1.864, 2.082, 2.243], [0.118, 10.144, 3.691], [3.563, 9.208, 0.352], [2.733, 4.954, 2.949], [5.102, 4.98, 4.401], [1.042, 5.868, 7.018], [1.762, 7.439, 2.207], [6.533, 9.252, 7.662], [8.742, 3.572, 0.202], [2.455, 0.587, 5.764], [5.608, 7.941, 4.887], [0.702, 9.049, 7.484], [5.394, 6.455, 7.296], [0.297, 6.508, 9.523], [4.512, 2.335, 4.09], [10.317, 6.039, 4.423]], "O": [[8.436, 9.931, 3.813], [3.189, 6.291, 1.77], [6.728, 8.821, 5.927], [5.822, 2.329, 7.9], [9.065, 7.396, 9.793], [10.26, 4.675, 5.663], [5.335, 9.855, 2.707], [2.319, 9.471, 6.782], [1.327, 3.006, 9.119], [4.627, 0.29, 0.273], [5.737, 6.308, 5.575], [3.941, 8.434, 4.621], [2.886, 8.93, 1.968], [2.002, 3.678, 1.398], [4.944, 9.881, 8.053], [1.251, 6.002, 3.184], [1.079, 7.466, 8.148], [1.872, 2.187, 6.288], [6.306, 8.543, 0.512], [2.526, 9.712, 9.338], [3.877, 7.346, 7.051], [8.857, 7.159, 4.678], [0.331, 8.555, 2.826], [3.291, 1.802, 8.449], [7.437, 4.015, 6.324], [2.417, 4.806, 7.135], [1.506, 3.058, 3.784], [7.709, 3.559, 1.589], [1.892, 5.486, 9.72], [0.896, 7.382, 0.668], [6.151, 1.872, 3.488], [3.545, 1.439, 2.604], [9.647, 2.542, 7.131], [5.642, 2.404, 0.071], [0.396, 0.334, 8.219], [7.919, 3.851, 8.988], [4.323, 4.713, 10.076], [5.518, 4.792, 7.813], [7.66, 1.016, 5.96], [6.505, 7.501, 8.232], [10.191, 1.018, 5.109], [9.533, 9.794, 0.652], [9.556, 9.201, 6.466], [4.2, 3.874, 3.209], [7.244, 0.558, 1.519], [6.503, 7.755, 3.443], [5.052, 3.482, 5.509], [9.106, 5.249, 3.154], [3.516, 5.808, 4.446], [6.719, 5.622, 0.108], [1.229, 6.942, 5.597], [8.242, 7.554, 1.837], [1.488, 1.116, 0.601], [9.426, 2.019, 0.12], [7.808, 10.233, 8.316], [4.025, 0.889, 5.025], [8.628, 2.817, 4.0], [3.866, 7.713, 9.712], [0.167, 1.172, 2.504], [9.997, 5.468, 8.087], [10.093, 4.695, 0.273], [6.748, 5.013, 3.559], [1.867, 10.181, 4.211]], "Si": [[8.023, 4.022, 3.088], [10.175, 0.882, 0.904], [1.27, 4.106, 0.003], [5.992, 3.506, 6.841]], "Ti": [[5.892, 4.101, 9.674], [8.899, 4.116, 7.417], [3.592, 9.934, 3.428], [0.358, 2.772, 5.154], [5.641, 1.29, 1.613], [8.971, 0.702, 7.187], [6.973, 9.114, 2.073], [7.286, 7.232, 10.013]]}}, "run_times": ["melt and quench on the learned potential PET-MAD-S 1.6 (with VASP's single points, to correct its pressure), 6 runs (101 to 104 atoms): 3,014 to 3,911 s each on 4 vCPUs (Intel Xeon).", "r²SCAN+rVV10 relaxation in VASP, 6 runs (101 to 104 atoms): 348 to 1,207 s each on 16 vCPUs (AMD EPYC, Intel Xeon).", "r²SCAN response to a field in VASP, 4 runs (101 to 104 atoms): 551 to 1,240 s each on 16 vCPUs (AMD EPYC, Intel Xeon).", "r²SCAN+rVV10 force constants in VASP, 4 runs (101 to 104 atoms): 606 to 1,402 s each on 16 vCPUs (AMD EPYC).", "r²SCAN+rVV10 elastic constants in VASP, 6 runs (101 to 104 atoms): 950 to 1,171 s each on 16 vCPUs (AMD EPYC, Intel Xeon).", "HSE06 levels in VASP, 4 runs (101 to 104 atoms): 158 to 214 s each on 16 vCPUs (AMD EPYC).", "r²SCAN optical spectrum in VASP, 4 runs (101 to 104 atoms): 401 to 1,412 s each on 16 vCPUs (AMD EPYC, Intel Xeon)."]}